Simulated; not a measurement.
{"formula": "LiAg4F7", "space_group": "P1", "property": "orbital make-up of the electronic states", "method": {"name": "r²SCAN, with Löwdin's projections of the states", "program": "our DFT code", "known_error": "In our tests on 61 crystals, our DFT code and VASP agreed within 0.05 eV on a centre and 1 point on a share nine times in ten, but another choice of orbitals often changes a share by 10 to 60% of itself, and typically moves a centre by 0.1 eV, or by 0.3 for an early metal's d and 0.7 for a metal's p."}, "notes": ["Our DFT code projects the states on free atoms' orbitals, made orthogonal by Löwdin's method, and our own script averages over energy, so counts and shares are approximate.", "A shell's centre is the mean energy of the middle 80% of its filled states, over all its element's atoms, and its marks are the means around their 10% and 90% points. Its count includes its share of the bonds, so a formally empty shell has one too.", "What a shell has below the lowest energy that is counted, as in the 2s bands of N, O and F, is left out, so its count can be short.", "Energies are from the valence-band top, and states are counted down to −12 eV. A shell may have gaps between its marks, so its centre is a mean and needn't be a level. Weight in a distant band can pull a mark far out, and the centre too.", "The shares of the highest filled and the lowest empty state are means over any states that are degenerate with them. Those within 0.3 eV can differ, since a flatter band nearby can outweigh that state.", "The rest of the states lies in shells that aren't named, such as most elements' outer s, or in no orbital, as between the atoms. Most metals' empty p shells aren't projected on, so their neighbours' counts and shares take in part of that weight.", "The remaining notes are on the crystal's structure and ground state.", "A non-collinear magnetic order, of which none was calculated, may be lower.", "r²SCAN can choose the wrong magnetic order, or give one to a crystal that really has none."], "caution": "The crystal's structure or ground state is in some doubt; see the notes after the results.", "values": {"filled_shells": {"Ag 4d": {"electrons_per_atom": 9.6, "centre_eV": -1.83, "lower_mark_eV": -4.8, "upper_mark_eV": -0.4}, "F 2p": {"electrons_per_atom": 5.7, "centre_eV": -3.73, "lower_mark_eV": -5.3, "upper_mark_eV": -1.3}}, "shares_within_0.3_eV_of_the_valence_band_top_percent": {"Ag 4d": 75, "F 2p": 24, "the rest": 1}, "shares_within_0.3_eV_of_the_conduction_band_bottom_percent": {"Ag 4d": 59, "F 2p": 39, "the rest": 2}, "shares_of_the_highest_filled_state_percent": {"Ag 4d": 69, "F 2p": 30, "the rest": 1}, "shares_of_the_lowest_empty_state_percent": {"Ag 4d": 58, "F 2p": 39, "the rest": 3}}, "structure": {"cell": {"a": 3.233, "b": 5.592, "c": 9.355, "alpha": 107.89, "beta": 93.15, "gamma": 99.45}, "sites": [["Li", "1a", 0, 0, 0], ["Ag", "1a", 0.0183, 0.1988, 0.4102], ["Ag", "1a", 0.1855, 0.4624, 0.8521], ["Ag", "1a", 0.3979, 0.8274, 0.6254], ["Ag", "1a", 0.6854, 0.5787, 0.2076], ["F", "1a", 0.0686, 0.2457, 0.1953], ["F", "1a", 0.4157, 0.7814, 0.0454], ["F", "1a", -0.0071, 0.1836, 0.6367], ["F", "1a", 0.3171, 0.8827, 0.3694], ["F", "1a", 0.4865, 0.2047, 0.9248], ["F", "1a", 0.7349, 0.5214, 0.4695], ["F", "1a", 0.8744, 0.7314, 0.794]], "relaxed_in": "r²SCAN", "starting_structure": "a calculated one from the Alexandria database"}, "ground_state": {"method": "r²SCAN", "program": "our DFT code", "energy_above_hull_meV_per_atom": 19, "magnetic_order": "antiferromagnetic"}, "notes_on_the_results": {"notes": ["The remaining notes are on the crystal's structure and ground state.", "The crystal's relaxation moved far from the starting structure.", "Without a U, the gap in r²SCAN of a compound with moments on an open d shell can be several times too narrow."]}, "run_times": {"this_property": ["Our DFT code, r²SCAN single point with density of states (24 atoms, 120 k-points, 693-point k-mesh for the density of states, spin-polarised): 4.6 min on 16 vCPUs (Intel Xeon)."]}}